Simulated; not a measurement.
{"material": "amorphous Hf₀.₅Sc₀.₅O₁.₅N₀.₁₇ on GaN", "family": "amorphous insulators on GaN and silicon carbide", "design": {"channel": "GaN", "host": "Sc", "guest": "Hf", "share": 0.5, "nitrogen": 0.1}, "what": "one periodic stack of amorphous Hf₀.₅Sc₀.₅O₁.₅N₀.₁₇ and GaN(0001), with two interfaces", "formula": "Ga120Hf20Sc20H18N128O67", "method": "Quenched from the melt with the learned potential PET-MAD, and partly relaxed in r²SCAN with the channel's inner planes held. The barriers use this stack's line-up, HSE06 edges for the channel, and dielectric-dependent PBE0 edges for the vibrating glass. The channel is two mirrored halves, whose backs are capped with hydrogen and face each other across a gap.", "check_against_measurements": {"summary": "Barriers for holes were compared with 18 photoemission values from three groups, mostly of simple oxides on GaN. A change of insulator within one group's values was 0.63 eV off, against 1.03 eV for predicting no change, but among the metal oxides alone it was hardly better than predicting no change. Barriers for electrons failed the same check (1.6 eV off, no better than no change), and oxynitrides, the interface's own dipole and the other properties are unchecked.", "properties": {"barrier for holes": {"bar": "missed, with an error in a change of 0.63 eV, where 0.5 was allowed and predicting no change gives 1.03", "least_change_taken_as_resolved": "0.65 eV"}}, "failed": {"barrier for electrons": "an error in a change of 1.63 eV, against a bar of 0.50 and 1.60 for predicting no change"}}, "known_limit": "Against 12 measured cases on GaN and SiC, ten of this method's conduction edges were within about 0.8 eV, as often high as low. MgO's was about 3 eV too low, and that of an oxide of Al and Ti 1.5 eV too high. So a change in the barrier for electrons between insulators was no better than predicting none.", "caveats": ["By our own rule, a cell is partly crystallised if its cations' strongest Bragg peak is over half a perfect crystal's. Glassy ones have 0.15 to 0.4 of it, and some lie between.", "The hybrid's gaps of these glasses can miss those of real films by about 2 eV either way. Silica's is 9.9 eV against a measured 8.9 (Afanas'ev and Stesmans, 2000), and MgO's barriers on GaN are 2.3 eV for holes and 0.1 for electrons, against a measured 1.2 and 2.8 (Supardan and colleagues, 2019)."], "against_photoemission": "This very pair wasn't compared. In the check's HfO₂ on GaN, the barrier for holes is 0.31 eV above the median of 2 series of measurements (whose values span 1.3 eV). Nitrogen moves the valence edge, and this design may miss by another amount.", "quench_ps": 13.8, "partly_crystallised": false, "strongest_bragg_peak_of_the_cations": 0.479, "barriers_ev": {"electrons": 1.56, "holes": 0.343}, "r2scan_gap_at_one_k_point_ev": 2.16, "largest_force_left_ev_angstrom": 0.111, "structure_from_learned_potential": {"lattice_angstrom": [[9.567, 5.524, 0.0], [-9.567, 5.524, 0.0], [0.0, 0.0, 44.198]], "sites_fractional": [["Ga", 0.0021, 0.5003, 0.6364], ["Ga", 0.1723, 0.8338, 0.6344], ["Ga", 0.0006, 0.9984, 0.6334], ["Ga", 0.1714, 0.3349, 0.6332], ["Ga", 0.3369, 0.6668, 0.6333], ["Ga", 0.3404, 0.1674, 0.6317], ["Ga", 0.507, 0.5033, 0.6336], ["Ga", 0.6714, 0.835, 0.6375], ["Ga", 0.5053, 0.9989, 0.6333], ["Ga", 0.6744, 0.3368, 0.6353], ["Ga", 0.8372, 0.666, 0.6357], ["Ga", 0.8393, 0.1668, 0.6357], ["N", 0.1683, 0.665, 0.6206], ["N", 0.3376, 0.9992, 0.6193], ["N", 0.1702, 0.1667, 0.6203], ["N", 0.3376, 0.5003, 0.6198], ["N", 0.5048, 0.8324, 0.6203], ["N", 0.5069, 0.3362, 0.62], ["N", 0.6726, 0.6702, 0.6201], ["N", 0.8359, 0.0005, 0.6201], ["N", 0.6728, 0.168, 0.6209], ["N", 0.8382, 0.5008, 0.6201], ["N", 0.0048, 0.8337, 0.6205], ["N", 0.0042, 0.3349, 0.6207], ["Ga", 0.1661, 0.6658, 0.5762], ["Ga", 0.3336, 0.9991, 0.5754], ["Ga", 0.1666, 0.1665, 0.5757], ["Ga", 0.3341, 0.5001, 0.5756], ["Ga", 0.5014, 0.8331, 0.5761], ["Ga", 0.5018, 0.3345, 0.5757], ["Ga", 0.6681, 0.6681, 0.5764], ["Ga", 0.8329, 0.9998, 0.5762], ["Ga", 0.668, 0.1673, 0.5764], ["Ga", 0.8341, 0.5003, 0.5763], ["Ga", 0.0002, 0.8328, 0.5762], ["Ga", 0.9999, 0.3336, 0.5763], ["N", 0.0, 0.5, 0.5616], ["N", 0.1667, 0.8333, 0.5616], ["N", 0.0, 0.0, 0.5616], ["N", 0.1667, 0.3333, 0.5616], ["N", 0.3333, 0.6667, 0.5616], ["N", 0.3333, 0.1667, 0.5616], ["N", 0.5, 0.5, 0.5616], ["N", 0.6667, 0.8333, 0.5616], ["N", 0.5, 0.0, 0.5616], ["N", 0.6667, 0.3333, 0.5616], ["N", 0.8333, 0.6667, 0.5616], ["N", 0.8333, 0.1667, 0.5616], ["Ga", 0.0, 0.5, 0.5173], ["Ga", 0.1667, 0.8333, 0.5173], ["Ga", 0.0, 0.0, 0.5173], ["Ga", 0.1667, 0.3333, 0.5173], ["Ga", 0.3333, 0.6667, 0.5173], ["Ga", 0.3333, 0.1667, 0.5173], ["Ga", 0.5, 0.5, 0.5173], ["Ga", 0.6667, 0.8333, 0.5173], ["Ga", 0.5, 0.0, 0.5173], ["Ga", 0.6667, 0.3333, 0.5173], ["Ga", 0.8333, 0.6667, 0.5173], ["Ga", 0.8333, 0.1667, 0.5173], ["N", 0.1667, 0.6667, 0.5028], ["N", 0.3333, 1.0, 0.5028], ["N", 0.1667, 0.1667, 0.5028], ["N", 0.3333, 0.5, 0.5028], ["N", 0.5, 0.8333, 0.5028], ["N", 0.5, 0.3333, 0.5028], ["N", 0.6667, 0.6667, 0.5028], ["N", 0.8333, 1.0, 0.5028], ["N", 0.6667, 0.1667, 0.5028], ["N", 0.8333, 0.5, 0.5028], ["N", 0.0, 0.8333, 0.5028], ["N", 1.0, 0.3333, 0.5028], ["Ga", 0.1667, 0.6667, 0.4585], ["Ga", 0.3333, 1.0, 0.4585], ["Ga", 0.1667, 0.1667, 0.4585], ["Ga", 0.3333, 0.5, 0.4585], ["Ga", 0.5, 0.8333, 0.4585], ["Ga", 0.5, 0.3333, 0.4585], ["Ga", 0.6667, 0.6667, 0.4585], ["Ga", 0.8333, 1.0, 0.4585], ["Ga", 0.6667, 0.1667, 0.4585], ["Ga", 0.8333, 0.5, 0.4585], ["Ga", 0.0, 0.8333, 0.4585], ["Ga", 1.0, 0.3333, 0.4585], ["N", 0.0, 0.5, 0.444], ["N", 0.1667, 0.8333, 0.444], ["N", 0.0, 0.0, 0.444], ["N", 0.1667, 0.3333, 0.444], ["N", 0.3333, 0.6667, 0.444], ["N", 0.3333, 0.1667, 0.444], ["N", 0.5, 0.5, 0.444], ["N", 0.6667, 0.8333, 0.444], ["N", 0.5, 0.0, 0.444], ["N", 0.6667, 0.3333, 0.444], ["N", 0.8333, 0.6667, 0.444], ["N", 0.8333, 0.1667, 0.444], ["Ga", 0.0, 0.5, 0.3998], ["Ga", 0.1667, 0.8333, 0.3998], ["Ga", 0.0, 0.0, 0.3998], ["Ga", 0.1667, 0.3333, 0.3998], ["Ga", 0.3333, 0.6667, 0.3998], ["Ga", 0.3333, 0.1667, 0.3998], ["Ga", 0.5, 0.5, 0.3998], ["Ga", 0.6667, 0.8333, 0.3998], ["Ga", 0.5, 0.0, 0.3998], ["Ga", 0.6667, 0.3333, 0.3998], ["Ga", 0.8333, 0.6667, 0.3998], ["Ga", 0.8333, 0.1667, 0.3998], ["N", 0.1667, 0.6667, 0.3853], ["N", 0.3333, 1.0, 0.3853], ["N", 0.1667, 0.1667, 0.3853], ["N", 0.3333, 0.5, 0.3853], ["N", 0.5, 0.8333, 0.3853], ["N", 0.5, 0.3333, 0.3853], ["N", 0.6667, 0.6667, 0.3853], ["N", 0.8333, 1.0, 0.3853], ["N", 0.6667, 0.1667, 0.3853], ["N", 0.8333, 0.5, 0.3853], ["N", 0.0, 0.8333, 0.3853], ["N", 1.0, 0.3333, 0.3853], ["H", 0.3333, 1.0, 0.3622], ["H", 0.1667, 0.1667, 0.3622], ["H", 0.3333, 0.5, 0.3622], ["H", 0.5, 0.8333, 0.3622], ["H", 0.6667, 0.6667, 0.3622], ["H", 0.6667, 0.1667, 0.3622], ["H", 0.8333, 0.5, 0.3622], ["H", 0.0, 0.8333, 0.3622], ["H", 1.0, 0.3333, 0.3622], ["Ga", 0.0005, 0.5024, 0.0078], ["Ga", 0.1664, 0.841, 0.9999], ["Ga", 0.002, 0.0103, 0.9987], ["Ga", 0.1673, 0.3392, 0.9996], ["Ga", 0.3348, 0.6693, 0.9997], ["Ga", 0.3335, 0.1717, 0.0018], ["Ga", 0.5041, 0.5046, 0.998], ["Ga", 0.6681, 0.8382, 0.9996], ["Ga", 0.4987, 0.0027, 0.0004], ["Ga", 0.6661, 0.3376, 0.0], ["Ga", 0.8365, 0.6747, 0.0002], ["Ga", 0.8309, 0.1687, 0.9994], ["N", 0.168, 0.6715, 0.014], ["N", 0.3342, 0.0033, 0.0154], ["N", 0.1672, 0.1736, 0.015], ["N", 0.3363, 0.5039, 0.0136], ["N", 0.5011, 0.8367, 0.0143], ["N", 0.5013, 0.3398, 0.0148], ["N", 0.6678, 0.6716, 0.0142], ["N", 0.8326, 0.0038, 0.0144], ["N", 0.666, 0.1707, 0.0142], ["N", 0.8339, 0.5051, 0.0144], ["N", 0.0012, 0.8412, 0.0145], ["N", 0.9969, 0.3341, 0.0154], ["Ga", 0.169, 0.6693, 0.0594], ["Ga", 0.3339, 0.0006, 0.0591], ["Ga", 0.1664, 0.1671, 0.0588], ["Ga", 0.3343, 0.5001, 0.0581], ["Ga", 0.5009, 0.8341, 0.0586], ["Ga", 0.4999, 0.3346, 0.0587], ["Ga", 0.6662, 0.6672, 0.0584], ["Ga", 0.8334, 1.0, 0.0585], ["Ga", 0.6668, 0.167, 0.0585], ["Ga", 0.8315, 0.5005, 0.0596], ["Ga", 0.0003, 0.8349, 0.0585], ["Ga", 0.9995, 0.3313, 0.0597], ["N", 0.0, 0.5, 0.0732], ["N", 0.1667, 0.8333, 0.0732], ["N", 0.0, 0.0, 0.0732], ["N", 0.1667, 0.3333, 0.0732], ["N", 0.3333, 0.6667, 0.0732], ["N", 0.3333, 0.1667, 0.0732], ["N", 0.5, 0.5, 0.0732], ["N", 0.6667, 0.8333, 0.0732], ["N", 0.5, 0.0, 0.0732], ["N", 0.6667, 0.3333, 0.0732], ["N", 0.8333, 0.6667, 0.0732], ["N", 0.8333, 0.1667, 0.0732], ["Ga", 0.0, 0.5, 0.1175], ["Ga", 0.1667, 0.8333, 0.1175], ["Ga", 0.0, 0.0, 0.1175], ["Ga", 0.1667, 0.3333, 0.1175], ["Ga", 0.3333, 0.6667, 0.1175], ["Ga", 0.3333, 0.1667, 0.1175], ["Ga", 0.5, 0.5, 0.1175], ["Ga", 0.6667, 0.8333, 0.1175], ["Ga", 0.5, 0.0, 0.1175], ["Ga", 0.6667, 0.3333, 0.1175], ["Ga", 0.8333, 0.6667, 0.1175], ["Ga", 0.8333, 0.1667, 0.1175], ["N", 0.1667, 0.6667, 0.132], ["N", 0.3333, 1.0, 0.132], ["N", 0.1667, 0.1667, 0.132], ["N", 0.3333, 0.5, 0.132], ["N", 0.5, 0.8333, 0.132], ["N", 0.5, 0.3333, 0.132], ["N", 0.6667, 0.6667, 0.132], ["N", 0.8333, 1.0, 0.132], ["N", 0.6667, 0.1667, 0.132], ["N", 0.8333, 0.5, 0.132], ["N", 0.0, 0.8333, 0.132], ["N", 1.0, 0.3333, 0.132], ["Ga", 0.1667, 0.6667, 0.1763], ["Ga", 0.3333, 1.0, 0.1763], ["Ga", 0.1667, 0.1667, 0.1763], ["Ga", 0.3333, 0.5, 0.1763], ["Ga", 0.5, 0.8333, 0.1763], ["Ga", 0.5, 0.3333, 0.1763], ["Ga", 0.6667, 0.6667, 0.1763], ["Ga", 0.8333, 1.0, 0.1763], ["Ga", 0.6667, 0.1667, 0.1763], ["Ga", 0.8333, 0.5, 0.1763], ["Ga", 0.0, 0.8333, 0.1763], ["Ga", 1.0, 0.3333, 0.1763], ["N", 0.0, 0.5, 0.1908], ["N", 0.1667, 0.8333, 0.1908], ["N", 0.0, 0.0, 0.1908], ["N", 0.1667, 0.3333, 0.1908], ["N", 0.3333, 0.6667, 0.1908], ["N", 0.3333, 0.1667, 0.1908], ["N", 0.5, 0.5, 0.1908], ["N", 0.6667, 0.8333, 0.1908], ["N", 0.5, 0.0, 0.1908], ["N", 0.6667, 0.3333, 0.1908], ["N", 0.8333, 0.6667, 0.1908], ["N", 0.8333, 0.1667, 0.1908], ["Ga", 0.0, 0.5, 0.2351], ["Ga", 0.1667, 0.8333, 0.2351], ["Ga", 0.0, 0.0, 0.2351], ["Ga", 0.1667, 0.3333, 0.2351], ["Ga", 0.3333, 0.6667, 0.2351], ["Ga", 0.3333, 0.1667, 0.2351], ["Ga", 0.5, 0.5, 0.2351], ["Ga", 0.6667, 0.8333, 0.2351], ["Ga", 0.5, 0.0, 0.2351], ["Ga", 0.6667, 0.3333, 0.2351], ["Ga", 0.8333, 0.6667, 0.2351], ["Ga", 0.8333, 0.1667, 0.2351], ["N", 0.1667, 0.6667, 0.2495], ["N", 0.3333, 1.0, 0.2495], ["N", 0.1667, 0.1667, 0.2495], ["N", 0.3333, 0.5, 0.2495], ["N", 0.5, 0.8333, 0.2495], ["N", 0.5, 0.3333, 0.2495], ["N", 0.6667, 0.6667, 0.2495], ["N", 0.8333, 1.0, 0.2495], ["N", 0.6667, 0.1667, 0.2495], ["N", 0.8333, 0.5, 0.2495], ["N", 0.0, 0.8333, 0.2495], ["N", 1.0, 0.3333, 0.2495], ["H", 0.3333, 1.0, 0.2726], ["H", 0.1667, 0.1667, 0.2726], ["H", 0.3333, 0.5, 0.2726], ["H", 0.5, 0.8333, 0.2726], ["H", 0.6667, 0.6667, 0.2726], ["H", 0.6667, 0.1667, 0.2726], ["H", 0.8333, 0.5, 0.2726], ["H", 0.0, 0.8333, 0.2726], ["H", 1.0, 0.3333, 0.2726], ["O", 0.0393, 0.1762, 0.727], ["O", 0.6309, 0.1522, 0.9083], ["Hf", 0.8792, 0.21, 0.7688], ["O", 0.1855, 0.209, 0.9096], ["O", 0.6476, 0.6903, 0.7838], ["Hf", 0.2334, 0.9328, 0.868], ["O", 0.5284, 0.5303, 0.9561], ["Hf", 0.716, 0.8616, 0.8151], ["O", 0.429, 0.0563, 0.7933], ["O", 1.0, 0.6703, 0.7295], ["O", 0.7205, 0.2228, 0.7867], ["O", 0.1869, 0.4569, 0.7307], ["O", 0.162, 0.5638, 0.7942], ["O", 0.8705, 0.1664, 0.6774], ["Hf", 0.568, 0.0595, 0.7597], ["O", 0.8332, 0.6775, 0.9586], ["O", 0.4011, 0.987, 0.7311], ["O", 0.3491, 0.1672, 0.674], ["O", 0.5054, 0.636, 0.7297], ["O", 0.8892, 0.9605, 0.8502], ["Hf", 0.0442, 0.0844, 0.8143], ["O", 0.3172, 0.9995, 0.9091], ["Sc", 0.8532, 0.8451, 0.9361], ["O", 0.1853, 0.0497, 0.8415], ["N", 0.5183, 0.34, 0.9043], ["O", 0.5491, 0.3674, 0.7937], ["Hf", 0.0138, 0.2039, 0.9323], ["N", 0.0705, 0.2833, 0.7898], ["Hf", 0.0205, 0.5117, 0.8828], ["Hf", 0.8757, 0.7868, 0.8692], ["O", 0.6539, 0.4262, 0.8442], ["Sc", 0.496, 0.1829, 0.9366], ["O", 0.0369, 0.7596, 0.8534], ["O", 0.7374, 0.6985, 0.9041], ["O", 0.6746, 0.3311, 0.6774], ["Hf", 0.8363, 0.7095, 0.7657], ["O", 0.5541, 0.8891, 0.7876], ["Sc", 0.3444, 0.8321, 0.6989], ["O", 0.3576, 0.4636, 0.7826], ["O", 0.4044, 0.5569, 0.8947], ["O", 0.3345, 0.1638, 0.9605], ["Hf", 0.208, 0.2917, 0.7602], ["Sc", 0.4899, 0.6668, 0.9344], ["O", 0.3474, 0.327, 0.7235], ["O", 0.5004, 0.0035, 0.9578], ["Sc", 0.5515, 0.5245, 0.8211], ["Sc", 0.0131, 0.3379, 0.7017], ["O", 0.3345, 0.6618, 0.6759], ["Hf", 0.3562, 0.3568, 0.8892], ["Hf", 0.6827, 0.6721, 0.7006], ["O", 0.1637, 0.002, 0.7248], ["N", 0.0045, 0.0301, 0.9563], ["Hf", 0.3508, 0.5206, 0.7014], ["Sc", 0.3055, 0.8209, 0.9331], ["Hf", 0.3995, 0.717, 0.8657], ["Sc", 0.3786, 0.193, 0.8181], ["O", 0.3451, 0.6843, 0.9581], ["Sc", 0.0665, 0.6632, 0.8169], ["Sc", 0.6914, 0.514, 0.9312], ["Sc", 0.249, 0.9777, 0.7641], ["Sc", 0.0189, 0.8214, 0.7], ["Hf", 0.1892, 0.1562, 0.6978], ["O", 0.8788, 0.5834, 0.7925], ["Sc", 0.5115, 0.1638, 0.6958], ["N", 0.711, 0.5506, 0.7348], ["O", 0.7241, 0.1983, 0.8486], ["O", 0.186, 0.3374, 0.6764], ["O", 0.0142, 0.0026, 0.6765], ["O", 0.1334, 0.3517, 0.9599], ["O", 0.1827, 0.829, 0.6766], ["O", 0.8244, 0.4724, 0.8986], ["O", 0.3322, 0.845, 0.8462], ["O", 0.0182, 0.8937, 0.903], ["Hf", 0.8311, 0.0023, 0.7061], ["N", 0.222, 0.1398, 0.7839], ["O", 0.9143, 0.8854, 0.7936], ["O", 0.8397, 0.0713, 0.8064], ["O", 0.141, 0.7833, 0.7787], ["O", 0.4909, 0.8314, 0.9079], ["O", 0.0768, 0.2448, 0.8454], ["O", 0.5088, 0.5228, 0.6757], ["O", 0.9348, 0.3916, 0.7402], ["O", 0.8325, 0.0427, 0.905], ["O", 0.6559, 0.3479, 0.9588], ["O", 0.1971, 0.5469, 0.8559], ["Sc", 0.7627, 0.3939, 0.813], ["O", 0.9857, 0.3238, 0.8962], ["Hf", 0.2145, 0.4343, 0.8218], ["Sc", 0.4513, 0.6811, 0.771], ["N", 0.6919, 0.847, 0.6798], ["O", 0.8544, 0.8369, 0.7274], ["O", 0.3147, 0.7191, 0.7391], ["O", 0.1752, 0.855, 0.9586], ["O", 0.7112, 0.6981, 0.84], ["Sc", 0.5362, 0.3859, 0.7496], ["Hf", 0.6544, 0.3037, 0.8776], ["Hf", 0.6633, 0.0132, 0.9295], ["O", 0.4957, 0.9949, 0.6752], ["O", 0.4286, 0.6274, 0.8269], ["O", 0.5811, 0.2416, 0.7371], ["O", 0.3635, 0.3629, 0.8426], ["N", 0.7398, 0.0622, 0.7391], ["N", 0.84, 0.6573, 0.6781], ["Hf", 0.1171, 0.5978, 0.752], ["O", 0.669, 0.8437, 0.9555], ["O", 0.5952, 0.8864, 0.8485], ["Sc", 0.5337, 0.0184, 0.8311], ["O", 0.4483, 0.1206, 0.8538], ["Sc", 0.88, 0.1515, 0.8632], ["Sc", 0.1694, 0.0239, 0.9351], ["Sc", 0.8309, 0.493, 0.7054], ["O", 0.8237, 0.1569, 0.9574], ["O", 0.9402, 0.4761, 0.8404], ["O", 0.987, 0.4776, 0.6783], ["O", 0.1854, 0.6985, 0.8991]]}, "structure_after_r2scan": {"lattice_angstrom": [[9.567, 5.524, 0.0], [-9.567, 5.524, 0.0], [0.0, 0.0, 44.198]], "sites_fractional": [["Ga", 0.0002, 0.497, 0.6364], ["Ga", 0.171, 0.831, 0.6345], ["Ga", 0.999, 0.9952, 0.6335], ["Ga", 0.1695, 0.3318, 0.6332], ["Ga", 0.3354, 0.6642, 0.6336], ["Ga", 0.3386, 0.1645, 0.6319], ["Ga", 0.5053, 0.5005, 0.6335], ["Ga", 0.67, 0.8326, 0.6379], ["Ga", 0.5036, 0.9963, 0.6336], ["Ga", 0.6726, 0.3334, 0.6356], ["Ga", 0.8354, 0.6623, 0.636], ["Ga", 0.8379, 0.1635, 0.6359], ["N", 0.1669, 0.6622, 0.6206], ["N", 0.3365, 0.9969, 0.6193], ["N", 0.1688, 0.164, 0.6202], ["N", 0.3361, 0.4978, 0.6198], ["N", 0.5032, 0.8299, 0.6204], ["N", 0.5054, 0.3334, 0.6202], ["N", 0.6711, 0.6676, 0.6203], ["N", 0.8347, 0.9978, 0.6202], ["N", 0.6716, 0.1652, 0.6211], ["N", 0.8364, 0.4972, 0.6202], ["N", 0.0034, 0.8306, 0.6205], ["N", 0.0025, 0.3318, 0.6207], ["Ga", 0.166, 0.6656, 0.5764], ["Ga", 0.3335, 0.9989, 0.5756], ["Ga", 0.1665, 0.1662, 0.5758], ["Ga", 0.3339, 0.5, 0.5757], ["Ga", 0.5013, 0.8329, 0.5763], ["Ga", 0.5017, 0.3342, 0.5759], ["Ga", 0.668, 0.668, 0.5766], ["Ga", 0.8326, 0.9995, 0.5764], ["Ga", 0.6678, 0.167, 0.5766], ["Ga", 0.8338, 0.4999, 0.5764], ["Ga", 0.0, 0.8324, 0.5763], ["Ga", 0.9997, 0.3334, 0.5765], ["N", 0.0, 0.5, 0.5616], ["N", 0.1667, 0.8333, 0.5616], ["N", 0.0, 0.0, 0.5616], ["N", 0.1667, 0.3333, 0.5616], ["N", 0.3333, 0.6667, 0.5616], ["N", 0.3333, 0.1667, 0.5616], ["N", 0.5, 0.5, 0.5616], ["N", 0.6667, 0.8333, 0.5616], ["N", 0.5, 0.0, 0.5616], ["N", 0.6667, 0.3333, 0.5616], ["N", 0.8333, 0.6667, 0.5616], ["N", 0.8333, 0.1667, 0.5616], ["Ga", 0.0, 0.5, 0.5173], ["Ga", 0.1667, 0.8333, 0.5173], ["Ga", 0.0, 0.0, 0.5173], ["Ga", 0.1667, 0.3333, 0.5173], ["Ga", 0.3333, 0.6667, 0.5173], ["Ga", 0.3333, 0.1667, 0.5173], ["Ga", 0.5, 0.5, 0.5173], ["Ga", 0.6667, 0.8333, 0.5173], ["Ga", 0.5, 0.0, 0.5173], ["Ga", 0.6667, 0.3333, 0.5173], ["Ga", 0.8333, 0.6667, 0.5173], ["Ga", 0.8333, 0.1667, 0.5173], ["N", 0.1667, 0.6667, 0.5028], ["N", 0.3333, 1.0, 0.5028], ["N", 0.1667, 0.1667, 0.5028], ["N", 0.3333, 0.5, 0.5028], ["N", 0.5, 0.8333, 0.5028], ["N", 0.5, 0.3333, 0.5028], ["N", 0.6667, 0.6667, 0.5028], ["N", 0.8333, 1.0, 0.5028], ["N", 0.6667, 0.1667, 0.5028], ["N", 0.8333, 0.5, 0.5028], ["N", 0.0, 0.8333, 0.5028], ["N", 1.0, 0.3333, 0.5028], ["Ga", 0.1667, 0.6667, 0.4585], ["Ga", 0.3333, 1.0, 0.4585], ["Ga", 0.1667, 0.1667, 0.4585], ["Ga", 0.3333, 0.5, 0.4585], ["Ga", 0.5, 0.8333, 0.4585], ["Ga", 0.5, 0.3333, 0.4585], ["Ga", 0.6667, 0.6667, 0.4585], ["Ga", 0.8333, 1.0, 0.4585], ["Ga", 0.6667, 0.1667, 0.4585], ["Ga", 0.8333, 0.5, 0.4585], ["Ga", 0.0, 0.8333, 0.4585], ["Ga", 1.0, 0.3333, 0.4585], ["N", 0.0, 0.5, 0.444], ["N", 0.1667, 0.8333, 0.444], ["N", 0.0, 0.0, 0.444], ["N", 0.1667, 0.3333, 0.444], ["N", 0.3333, 0.6667, 0.444], ["N", 0.3333, 0.1667, 0.444], ["N", 0.5, 0.5, 0.444], ["N", 0.6667, 0.8333, 0.444], ["N", 0.5, 0.0, 0.444], ["N", 0.6667, 0.3333, 0.444], ["N", 0.8333, 0.6667, 0.444], ["N", 0.8333, 0.1667, 0.444], ["Ga", 0.0, 0.5, 0.3998], ["Ga", 0.1667, 0.8333, 0.3998], ["Ga", 0.0, 0.0, 0.3998], ["Ga", 0.1667, 0.3333, 0.3998], ["Ga", 0.3333, 0.6667, 0.3998], ["Ga", 0.3333, 0.1667, 0.3998], ["Ga", 0.5, 0.5, 0.3998], ["Ga", 0.6667, 0.8333, 0.3998], ["Ga", 0.5, 0.0, 0.3998], ["Ga", 0.6667, 0.3333, 0.3998], ["Ga", 0.8333, 0.6667, 0.3998], ["Ga", 0.8333, 0.1667, 0.3998], ["N", 0.1667, 0.6667, 0.3853], ["N", 0.3333, 1.0, 0.3853], ["N", 0.1667, 0.1667, 0.3853], ["N", 0.3333, 0.5, 0.3853], ["N", 0.5, 0.8333, 0.3853], ["N", 0.5, 0.3333, 0.3853], ["N", 0.6667, 0.6667, 0.3853], ["N", 0.8333, 1.0, 0.3853], ["N", 0.6667, 0.1667, 0.3853], ["N", 0.8333, 0.5, 0.3853], ["N", 0.0, 0.8333, 0.3853], ["N", 1.0, 0.3333, 0.3853], ["H", 0.3333, 1.0, 0.3622], ["H", 0.1667, 0.1667, 0.3622], ["H", 0.3333, 0.5, 0.3622], ["H", 0.5, 0.8333, 0.3622], ["H", 0.6667, 0.6667, 0.3622], ["H", 0.6667, 0.1667, 0.3622], ["H", 0.8333, 0.5, 0.3622], ["H", 0.0, 0.8333, 0.3622], ["H", 1.0, 0.3333, 0.3622], ["Ga", 0.998, 0.5004, 0.0072], ["Ga", 0.163, 0.8391, 0.9999], ["Ga", 0.9978, 0.0076, 0.9985], ["Ga", 0.1631, 0.3364, 0.9991], ["Ga", 0.3316, 0.6673, 0.9997], ["Ga", 0.3296, 0.1692, 0.0017], ["Ga", 0.5004, 0.5023, 0.998], ["Ga", 0.6645, 0.8357, 0.9993], ["Ga", 0.4952, 0.0004, 0.0003], ["Ga", 0.6624, 0.3353, 0.9997], ["Ga", 0.8331, 0.6727, 0.9998], ["Ga", 0.8269, 0.1658, 0.9991], ["N", 0.1651, 0.6696, 0.0142], ["N", 0.3312, 0.0013, 0.0155], ["N", 0.1637, 0.1717, 0.0149], ["N", 0.3324, 0.5012, 0.0135], ["N", 0.4982, 0.8347, 0.0143], ["N", 0.4981, 0.3375, 0.0148], ["N", 0.6647, 0.6696, 0.0142], ["N", 0.8287, 0.0015, 0.0145], ["N", 0.6629, 0.1689, 0.0141], ["N", 0.8313, 0.5031, 0.0141], ["N", 0.9977, 0.8388, 0.0145], ["N", 0.9933, 0.3316, 0.0153], ["Ga", 0.1685, 0.669, 0.0592], ["Ga", 0.3336, 0.0004, 0.0589], ["Ga", 0.1659, 0.1669, 0.0585], ["Ga", 0.3338, 0.4997, 0.0579], ["Ga", 0.5008, 0.834, 0.0584], ["Ga", 0.4995, 0.3343, 0.0585], ["Ga", 0.6659, 0.6672, 0.0582], ["Ga", 0.8328, 0.9997, 0.0583], ["Ga", 0.6663, 0.1668, 0.0583], ["Ga", 0.8312, 0.5005, 0.0592], ["Ga", 0.9998, 0.8347, 0.0583], ["Ga", 0.9992, 0.331, 0.0594], ["N", 0.0, 0.5, 0.0732], ["N", 0.1667, 0.8333, 0.0732], ["N", 0.0, 0.0, 0.0732], ["N", 0.1667, 0.3333, 0.0732], ["N", 0.3333, 0.6667, 0.0732], ["N", 0.3333, 0.1667, 0.0732], ["N", 0.5, 0.5, 0.0732], ["N", 0.6667, 0.8333, 0.0732], ["N", 0.5, 0.0, 0.0732], ["N", 0.6667, 0.3333, 0.0732], ["N", 0.8333, 0.6667, 0.0732], ["N", 0.8333, 0.1667, 0.0732], ["Ga", 0.0, 0.5, 0.1175], ["Ga", 0.1667, 0.8333, 0.1175], ["Ga", 0.0, 0.0, 0.1175], ["Ga", 0.1667, 0.3333, 0.1175], ["Ga", 0.3333, 0.6667, 0.1175], ["Ga", 0.3333, 0.1667, 0.1175], ["Ga", 0.5, 0.5, 0.1175], ["Ga", 0.6667, 0.8333, 0.1175], ["Ga", 0.5, 0.0, 0.1175], ["Ga", 0.6667, 0.3333, 0.1175], ["Ga", 0.8333, 0.6667, 0.1175], ["Ga", 0.8333, 0.1667, 0.1175], ["N", 0.1667, 0.6667, 0.132], ["N", 0.3333, 1.0, 0.132], ["N", 0.1667, 0.1667, 0.132], ["N", 0.3333, 0.5, 0.132], ["N", 0.5, 0.8333, 0.132], ["N", 0.5, 0.3333, 0.132], ["N", 0.6667, 0.6667, 0.132], ["N", 0.8333, 1.0, 0.132], ["N", 0.6667, 0.1667, 0.132], ["N", 0.8333, 0.5, 0.132], ["N", 0.0, 0.8333, 0.132], ["N", 1.0, 0.3333, 0.132], ["Ga", 0.1667, 0.6667, 0.1763], ["Ga", 0.3333, 1.0, 0.1763], ["Ga", 0.1667, 0.1667, 0.1763], ["Ga", 0.3333, 0.5, 0.1763], ["Ga", 0.5, 0.8333, 0.1763], ["Ga", 0.5, 0.3333, 0.1763], ["Ga", 0.6667, 0.6667, 0.1763], ["Ga", 0.8333, 1.0, 0.1763], ["Ga", 0.6667, 0.1667, 0.1763], ["Ga", 0.8333, 0.5, 0.1763], ["Ga", 0.0, 0.8333, 0.1763], ["Ga", 1.0, 0.3333, 0.1763], ["N", 0.0, 0.5, 0.1908], ["N", 0.1667, 0.8333, 0.1908], ["N", 0.0, 0.0, 0.1908], ["N", 0.1667, 0.3333, 0.1908], ["N", 0.3333, 0.6667, 0.1908], ["N", 0.3333, 0.1667, 0.1908], ["N", 0.5, 0.5, 0.1908], ["N", 0.6667, 0.8333, 0.1908], ["N", 0.5, 0.0, 0.1908], ["N", 0.6667, 0.3333, 0.1908], ["N", 0.8333, 0.6667, 0.1908], ["N", 0.8333, 0.1667, 0.1908], ["Ga", 0.0, 0.5, 0.2351], ["Ga", 0.1667, 0.8333, 0.2351], ["Ga", 0.0, 0.0, 0.2351], ["Ga", 0.1667, 0.3333, 0.2351], ["Ga", 0.3333, 0.6667, 0.2351], ["Ga", 0.3333, 0.1667, 0.2351], ["Ga", 0.5, 0.5, 0.2351], ["Ga", 0.6667, 0.8333, 0.2351], ["Ga", 0.5, 0.0, 0.2351], ["Ga", 0.6667, 0.3333, 0.2351], ["Ga", 0.8333, 0.6667, 0.2351], ["Ga", 0.8333, 0.1667, 0.2351], ["N", 0.1667, 0.6667, 0.2495], ["N", 0.3333, 1.0, 0.2495], ["N", 0.1667, 0.1667, 0.2495], ["N", 0.3333, 0.5, 0.2495], ["N", 0.5, 0.8333, 0.2495], ["N", 0.5, 0.3333, 0.2495], ["N", 0.6667, 0.6667, 0.2495], ["N", 0.8333, 1.0, 0.2495], ["N", 0.6667, 0.1667, 0.2495], ["N", 0.8333, 0.5, 0.2495], ["N", 0.0, 0.8333, 0.2495], ["N", 1.0, 0.3333, 0.2495], ["H", 0.3333, 1.0, 0.2726], ["H", 0.1667, 0.1667, 0.2726], ["H", 0.3333, 0.5, 0.2726], ["H", 0.5, 0.8333, 0.2726], ["H", 0.6667, 0.6667, 0.2726], ["H", 0.6667, 0.1667, 0.2726], ["H", 0.8333, 0.5, 0.2726], ["H", 0.0, 0.8333, 0.2726], ["H", 1.0, 0.3333, 0.2726], ["O", 0.0355, 0.171, 0.7267], ["O", 0.6206, 0.1467, 0.9083], ["Hf", 0.873, 0.2072, 0.7696], ["O", 0.1753, 0.2028, 0.9097], ["O", 0.6387, 0.6848, 0.7841], ["Hf", 0.2222, 0.9291, 0.8683], ["O", 0.5205, 0.5266, 0.9562], ["Hf", 0.707, 0.8595, 0.8152], ["O", 0.4224, 0.0508, 0.794], ["O", 0.9997, 0.6648, 0.7288], ["O", 0.7146, 0.2223, 0.7863], ["O", 0.1821, 0.4523, 0.7304], ["O", 0.149, 0.5543, 0.7943], ["O", 0.868, 0.1603, 0.6774], ["Hf", 0.5624, 0.0556, 0.7604], ["O", 0.8251, 0.675, 0.9584], ["O", 0.3984, 0.9818, 0.7313], ["O", 0.3443, 0.1615, 0.6741], ["O", 0.5, 0.6256, 0.7298], ["O", 0.8811, 0.9546, 0.8504], ["Hf", 0.0369, 0.0798, 0.8146], ["O", 0.3081, 0.9935, 0.9094], ["Sc", 0.8435, 0.8421, 0.9354], ["O", 0.1769, 0.0467, 0.8417], ["N", 0.5058, 0.3331, 0.9043], ["O", 0.5424, 0.3646, 0.7939], ["Hf", 0.0035, 0.1995, 0.9317], ["N", 0.0644, 0.2747, 0.7899], ["Hf", 0.0084, 0.5042, 0.8828], ["Hf", 0.8653, 0.7804, 0.8689], ["O", 0.6422, 0.4222, 0.8447], ["Sc", 0.4866, 0.1773, 0.9366], ["O", 0.0276, 0.7554, 0.8531], ["O", 0.727, 0.6928, 0.9038], ["O", 0.6702, 0.3253, 0.6776], ["Hf", 0.8265, 0.7069, 0.7662], ["O", 0.5483, 0.8835, 0.7877], ["Sc", 0.3408, 0.827, 0.6992], ["O", 0.3499, 0.4583, 0.7826], ["O", 0.3937, 0.5506, 0.8946], ["O", 0.3255, 0.1578, 0.9607], ["Hf", 0.2017, 0.2853, 0.7603], ["Sc", 0.4808, 0.6612, 0.934], ["O", 0.3416, 0.3216, 0.7233], ["O", 0.4937, 0.9996, 0.958], ["Sc", 0.5414, 0.5195, 0.8214], ["Sc", 0.0085, 0.3324, 0.7018], ["O", 0.3315, 0.6568, 0.6761], ["Hf", 0.3445, 0.3503, 0.8888], ["Hf", 0.6784, 0.6676, 0.7005], ["O", 0.1597, 0.9959, 0.7247], ["N", 0.9951, 0.0243, 0.9563], ["Hf", 0.3457, 0.5127, 0.7013], ["Sc", 0.2949, 0.814, 0.9328], ["Hf", 0.3898, 0.7106, 0.8655], ["Sc", 0.3708, 0.1888, 0.8183], ["O", 0.3379, 0.6801, 0.9583], ["Sc", 0.0567, 0.6563, 0.8169], ["Sc", 0.684, 0.51, 0.931], ["Sc", 0.2433, 0.9718, 0.7641], ["Sc", 0.0152, 0.8152, 0.7001], ["Hf", 0.1837, 0.1491, 0.698], ["O", 0.8689, 0.5824, 0.7932], ["Sc", 0.5062, 0.1588, 0.6965], ["N", 0.7082, 0.5472, 0.7349], ["O", 0.7102, 0.1919, 0.8486], ["O", 0.1818, 0.3318, 0.6762], ["O", 0.0125, 0.9963, 0.6761], ["O", 0.1234, 0.3461, 0.9597], ["O", 0.1802, 0.8253, 0.6766], ["O", 0.8128, 0.466, 0.8987], ["O", 0.3214, 0.8395, 0.8474], ["O", 0.0093, 0.8897, 0.9025], ["Hf", 0.8263, 0.9979, 0.707], ["N", 0.2155, 0.1333, 0.7842], ["O", 0.903, 0.8858, 0.7933], ["O", 0.83, 0.0733, 0.809], ["O", 0.1331, 0.7773, 0.779], ["O", 0.4803, 0.8253, 0.9079], ["O", 0.0671, 0.2408, 0.8458], ["O", 0.5055, 0.5182, 0.6755], ["O", 0.9298, 0.387, 0.7403], ["O", 0.8223, 0.0352, 0.9049], ["O", 0.6484, 0.3437, 0.9587], ["O", 0.185, 0.5434, 0.8555], ["Sc", 0.7498, 0.391, 0.8126], ["O", 0.9729, 0.3167, 0.8961], ["Hf", 0.2046, 0.4286, 0.8218], ["Sc", 0.4459, 0.6755, 0.7706], ["N", 0.6885, 0.8437, 0.6801], ["O", 0.8498, 0.8325, 0.7274], ["O", 0.3116, 0.7139, 0.7398], ["O", 0.1673, 0.8505, 0.9589], ["O", 0.7005, 0.695, 0.84], ["Sc", 0.5297, 0.3852, 0.7498], ["Hf", 0.6437, 0.2985, 0.8775], ["Hf", 0.6538, 0.008, 0.929], ["O", 0.4906, 0.9902, 0.6753], ["O", 0.4172, 0.6205, 0.8272], ["O", 0.5717, 0.2374, 0.7377], ["O", 0.3533, 0.3572, 0.8424], ["N", 0.7359, 0.0582, 0.7402], ["N", 0.8358, 0.6514, 0.6783], ["Hf", 0.1125, 0.592, 0.7519], ["O", 0.6604, 0.8388, 0.9555], ["O", 0.5844, 0.8804, 0.8487], ["Sc", 0.5212, 0.0122, 0.8321], ["O", 0.4365, 0.1155, 0.8544], ["Sc", 0.8671, 0.1429, 0.8618], ["Sc", 0.1603, 0.0194, 0.9347], ["Sc", 0.8263, 0.4859, 0.706], ["O", 0.8152, 0.1518, 0.9574], ["O", 0.9266, 0.4696, 0.8404], ["O", 0.9826, 0.4709, 0.6781], ["O", 0.1691, 0.6875, 0.9005]]}, "definitions": "The barrier for holes is the channel's valence edge less the insulator's, and that for electrons is the insulator's conduction edge less the channel's. By our own rule, the glass's valence edge passes over one filled level for every 20 anions, which in oxides usually puts it 0.2 to 0.7 eV under the highest, and with nitrogen can put it further. Its conduction edge passes over up to as many empty levels that are spread over fewer than ten atoms.", "run_times": ["r²SCAN and HSE06 on the channel's crystal (4 atoms): 11 s on 16 vCPUs (Intel Xeon).", "melt, quench and vibrations of the glass with PET-MAD, 6 runs (101 atoms): 1,598 to 2,360 s each on 4 vCPUs (AMD EPYC).", "r²SCAN relaxation of the glass in the DFT code, 6 runs (101 atoms): 128 to 354 s each on 16 vCPUs (AMD EPYC, Intel Xeon).", "levels of the glass in the DFT code, once with HSE06 and twice with dielectric-dependent PBE0, 6 runs (101 atoms): 364 to 923 s each on 16 vCPUs (AMD EPYC, Intel Xeon).", "melt and quench of the insulator on the channel with PET-MAD, 10 runs (283 atoms): 677 to 1,950 s each on 16 vCPUs (AMD EPYC, Intel Xeon).", "r²SCAN relaxation of the stack in the DFT code, 10 runs (373 atoms): 375 to 1,369 s each on 16 vCPUs (AMD EPYC, Intel Xeon)."]}